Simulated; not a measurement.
{"title": "On Rh(111) with an adatom, one Rh atom takes 3 acac", "sort": "ligands on a metal's adatom", "process": "A model of a step in thermal atomic layer etching. Materials and reagents are varied systematically, so this pair needn't be a known or workable etch.", "surface": "Rh(111) with an adatom. The reacting atom is the added Rh. It starts with 3 Rh as neighbours.", "notation": "Each energy is that of its equation's right side less the left, so it's negative where energy is released. What isn't in square brackets is a gas. acac is acetylacetonate.", "series": [{"series": "On metals with an adatom, a metal atom takes 3 acac", "what_changes": "the surface", "here": "Rh(111) with an adatom"}, {"series": "On a face-centred cubic metal's (111) face with an adatom, a metal atom takes 3 acac", "what_changes": "the metal", "here": "Rh"}, {"series": "On Rh(111) with an adatom, one Rh atom takes 3 of an anionic ligand", "what_changes": "the ligand", "here": "acac"}, {"series": "On Rh(111) with an adatom, one Rh atom takes one acac after another", "what_changes": "their number", "here": 3}], "method": {"slab": "The slab was cut from the crystal at r²SCAN+rVV10's lattice, with 3 atomic layers, of which the lowest is held at the bulk's places. One further atom sits where the crystal would go on. For this record DFT relaxed all but the 25 held atoms of the slab's 76 (Rh₇₆), in a periodic cell of 13.39 by 13.39 Å at 60° (1.55 nm²) that is 25 Å high.", "dft": "Plane-wave PAW DFT in our DFT code, with a cutoff of 570 eV (around which the plane waves fade out), a 3×3 mesh of k-points centred on Γ, Gaussian smearing of 0.1 eV and a dipole correction. Each gas is one molecule in a box, at the same cutoff. Structures were converged on r²SCAN+rVV10's own forces, to 0.03 eV/Å unless a doubt says otherwise, by our optimiser, in which a learned potential only chooses the next point. Each energy is then a single point with a search for lower electronic states, magnetic ones included. The values in rev-vdW-DF2 and RPBE are such single points on r²SCAN+rVV10's structures, and not those methods' own minima or saddles. RPBE has no dispersion term, so can put a state that dispersion binds, as it does a large adsorbed molecule, far too high.", "search": "Each changed surface was searched with the potential PET-MAD-S 1.6, learned from r²SCAN without spin, with D3(BJ) added, in 144 to 432 relaxations from random starts, short hot dynamics and ligands placed anew. The lowest forms were then annealed and ranked again by a second learned potential, for further starts. Only forms in which every ligand is whole and bonded to the reacting atom, and no other metal atom has moved by over 1.6 Å, were counted. Each ligand also had to be no more than 0.3 Å further from the adatom than from the terrace. Molecules' shapes and spins were searched with the learned potential OrbMol-v2. DFT relaxed the lowest one or few of each, and its own lowest is given. A lower form may exist.", "crystal": "The bulk crystal is Rh in the space group Fm-3m, relaxed in r²SCAN+rVV10, with a 21×21×21 mesh of k-points."}, "known_errors": ["This sort of step hasn't been checked against measurements on surfaces.", "A search with twice the effort and another seed led DFT to a form of one of the changed surfaces over 0.1 eV lower in 11 of 46 repeated cases (by up to 1.33 eV). Those repeats were made without any deeper search. On halides, slabs with 1.5 to 2.1 times the atoms changed 12 cases' energies by 0.076 eV on average (2.1% of their mean size), and by at most 0.22. VASP, on the same structures and where it found the same total moments, changed 26 cases' energies by 0.035 eV on average (1.3% of their mean size), and by at most 0.18. A finer k-mesh changed 24 cases' energies by 0.007 eV on average (0.2% of their mean size), and by at most 0.08.", "Molecules and crystals passed our check of the changes between like cases, against measured or tabulated enthalpies, which include the vibrations that these energies lack. r²SCAN+rVV10's mean errors, with their shares of the enthalpies' mean size, were 0.17 eV (5%) for 19 sublimations of halides, 0.10 eV (9%) for 13 gaseous dimers and adducts, 0.31 eV (33%) for 9 gas reactions that each exchange two to four F for Cl (half of it from InF₃ alone) and 0.33 eV (35%) for 4 reactions that form gaseous acetylacetonates. In the first two groups its values mostly lie above the enthalpies. On r²SCAN+rVV10's structures the four shares were 4, 8, 50 and 52% in HSE06-D3(BJ); 11, 10, 39 and 46% in rev-vdW-DF2; 43, 42, 41 and 53% in RPBE; 4, 5, 35 and 24% in ωB97M-V.", "Energies are electronic ones, extrapolated to no smearing, with no zero-point, thermal or entropy terms and no spin–orbit coupling. They hold for this slab and coverage, and the slab's size wasn't varied for this case.", "These are differences between minima. No barrier was calculated, nor any decomposition of the ligands, and each gas is the one written molecule, though some would condense or form larger ones."], "doubts": ["Some of these results are doubtful; see the notes after them."], "values": [{"quantity": "energy to take up the last ligand from its acid", "definition": "[the surface with 2 acac on its Rh atom] + Hacac → [the surface with 3 acac on its Rh atom] + 0.5 H₂", "eV": {"r²SCAN+rVV10": -0.97, "rev-vdW-DF2": -0.57, "RPBE": 1.3}, "agreement": "The 2 methods with dispersion agree on the sign, and span 0.40 eV, or 41% of r²SCAN+rVV10's value. RPBE, without dispersion, has the opposite sign to r²SCAN+rVV10."}, {"quantity": "energy for the atom to leave with its ligands", "definition": "[the surface with 3 acac on its Rh atom] → [the surface without its Rh atom] + Rh(acac)₃", "eV": {"r²SCAN+rVV10": 4.07, "rev-vdW-DF2": 3.03, "RPBE": -1.93}, "agreement": "The 2 methods with dispersion agree on the sign, and span 1.04 eV, or 26% of r²SCAN+rVV10's value. RPBE, without dispersion, has the opposite sign to r²SCAN+rVV10."}, {"quantity": "energy of the whole removal from this site", "definition": "[the starting surface] + 3 Hacac → [the surface without its Rh atom] + Rh(acac)₃ + 1.5 H₂", "eV": {"r²SCAN+rVV10": -1.01, "rev-vdW-DF2": -0.8, "RPBE": 0.01}, "agreement": "The 2 methods with dispersion agree on the sign, and span 0.21 eV, or 21% of r²SCAN+rVV10's value."}, {"quantity": "energy of the whole removal from the bulk crystal", "definition": "[one Rh atom's share of the bulk crystal] + 3 Hacac → Rh(acac)₃ + 1.5 H₂", "eV": {"r²SCAN+rVV10": 0.58, "rev-vdW-DF2": 0.82, "RPBE": 1.31}, "agreement": "The 2 methods with dispersion agree on the sign, and span 0.24 eV, or 41% of r²SCAN+rVV10's value. RPBE, without dispersion, has the same sign as r²SCAN+rVV10."}], "notes": ["In the search for the surface with 3 acac on its Rh atom, the learned potential met a form 0.33 eV below its own lowest, in which a ligand was no longer bonded to the reacting atom, and which DFT didn't calculate. That form was passed over, so the state may be metastable.", "In rev-vdW-DF2 the atoms' moments differ much from r²SCAN+rVV10's in the starting surface, the surface with 2 acac on its Rh atom and the surface with 3 acac on its Rh atom.", "In RPBE the atoms' moments differ much from r²SCAN+rVV10's in the starting surface, the surface with 2 acac on its Rh atom and the surface with 3 acac on its Rh atom."], "states": {"about": "All of these are r²SCAN+rVV10's, unless a key names another method. An atom's number is its place in the cell, and a bonded neighbour is any atom within about 1.3 times the sum of the covalent radii. Atoms' moments are Hirshfeld's. Where a molecule has no bound empty level, its LUMO is a state of its box. A d band's centre is taken from 10 eV below the Fermi level to 5 eV above. The dipole is the whole cell's, and is positive where its positive end is on top. Numbers differ from state to state. Positions are those of the reacting atom, its ligands and their bonded neighbours, or of the atoms around a vacancy, with the vacuum along +z.", "each": [{"state": "the starting surface", "formula": "Rh₇₆", "bonded_neighbours_Å": {"Rh76": "Rh63 2.48, Rh64 2.48, Rh68 2.48"}, "bonds_that_tie_it_to_the_surface_Å": {"Rh76": [2.48, 2.48, 2.48]}, "bader_charges_e": {"Rh76": 0.04}, "moments_muB": {"cell": 1.03, "Rh76": 1.15}, "work_function_eV": 4.85, "d_band_centres_from_the_fermi_level_eV": {"Rh76": -1.54}, "cell's_moment_by_method_muB": {"r²SCAN+rVV10": 1.0, "rev-vdW-DF2": 0.0, "RPBE": 0.5}, "dipole_e_Å": 0.24, "positions_Å": "Rh63 8.00 4.62 10.31; Rh64 10.75 4.62 10.31; Rh68 9.38 7.00 10.31; Rh76 9.37 5.41 12.22"}, {"state": "the surface with 2 acac on its Rh atom", "formula": "Rh₇₆C₁₀H₁₄O₄", "other_starts_relaxed_by_dft_lie_higher_by_eV": [0.0, 0.0], "bonded_neighbours_Å": {"Rh76": "O77 1.99, O83 2.03, O97 2.06, O91 2.06, Rh63 2.63, Rh59 2.69"}, "bonds_that_tie_it_to_the_surface_Å": {"Rh76": [2.63, 2.69]}, "ligands'_bonds_to_metal_atoms_Å": ["acac: O77–Rh76 1.99, C80–Rh62 2.21, C81–Rh62 2.25, O83–Rh58 2.23, O83–Rh76 2.03", "acac: O91–Rh59 2.14, O91–Rh76 2.06, C92–Rh55 2.15, C94–Rh60 2.19, C95–Rh60 2.28, O97–Rh64 2.21, O97–Rh76 2.06"], "rise_from_its_starting_place_Å": 0.29, "bader_charges_e": {"Rh76": 0.89, "O77": -1.13, "O83": -1.09, "O91": -1.05, "O97": -1.09, "sum over the ligands": -1.65}, "moments_muB": {"cell": -1.58, "Rh76": 0.01, "O77": 0.0, "O83": 0.0, "O91": 0.01, "O97": 0.0}, "work_function_eV": 4.04, "d_band_centres_from_the_fermi_level_eV": {"Rh76": -1.66}, "dipole_e_Å": 0.94}, {"state": "the surface with 3 acac on its Rh atom", "formula": "Rh₇₆C₁₅H₂₁O₆", "other_starts_relaxed_by_dft_lie_higher_by_eV": [0.0, 0.01, 0.02, 0.11], "bonded_neighbours_Å": {"Rh76": "O77 1.99, O83 2.01, O111 2.04, O91 2.11, Rh59 2.57, Rh63 3.13"}, "bonds_that_tie_it_to_the_surface_Å": {"Rh76": [2.57, 3.13]}, "ligands'_bonds_to_metal_atoms_Å": ["acac: O77–Rh76 1.99, C80–Rh55 2.26, O83–Rh76 2.01", "acac: O91–Rh63 2.19, O91–Rh76 2.11, C92–Rh62 2.27, C94–Rh62 2.16, O97–Rh67 2.10", "acac: O105–Rh65 2.06, C106–Rh69 2.32, C108–Rh69 2.14, C109–Rh68 2.21, O111–Rh64 2.06, O111–Rh76 2.04"], "rise_from_its_starting_place_Å": 0.48, "bader_charges_e": {"Rh76": 0.92, "O77": -1.12, "O83": -1.15, "O91": -1.13, "O97": -1.16, "O105": -1.11, "O111": -1.05, "sum over the ligands": -2.1}, "moments_muB": {"cell": 2.6, "Rh76": -0.01, "O77": 0.0, "O83": 0.0, "O91": 0.0, "O97": 0.0, "O105": -0.01, "O111": 0.0}, "work_function_eV": 3.71, "d_band_centres_from_the_fermi_level_eV": {"Rh76": -1.59}, "cell's_moment_by_method_muB": {"r²SCAN+rVV10": 2.6, "rev-vdW-DF2": 0.0, "RPBE": 0.0}, "dipole_e_Å": 1.22, "positions_Å": "Rh55 10.69 0.02 10.42; Rh59 9.36 2.34 10.25; Rh62 5.34 4.59 10.47; Rh63 8.00 4.63 10.28; Rh64 10.70 4.62 10.24; Rh65 13.39 4.65 10.34; Rh67 6.72 6.99 10.33; Rh68 9.42 6.92 10.46; Rh69 12.09 7.01 10.37; Rh76 9.31 3.13 12.70; O77 11.14 2.40 13.00; C78 11.46 1.17 12.93; C79 12.87 0.86 13.34; C80 10.55 0.10 12.68; C81 9.16 0.24 13.05; C82 8.42 -0.98 13.49; O83 8.55 1.34 13.19; H84 13.53 1.69 13.11; H85 13.23 -0.06 12.86; H86 12.88 0.70 14.42; H87 10.95 -0.89 12.86; H88 8.81 -1.88 12.99; H89 7.36 -0.88 13.27; H90 8.55 -1.09 14.57; O91 7.56 4.28 12.40; C92 6.26 3.99 12.46; C93 5.90 2.65 13.03; C94 5.23 5.01 12.58; C95 5.43 6.43 12.80; C96 4.44 7.14 13.68; O97 6.43 7.08 12.41; H98 6.27 2.60 14.06; H99 6.39 1.82 12.50; H100 4.82 2.48 13.02; H101 4.30 4.64 12.98; H102 4.30 8.16 13.32; H103 4.87 7.20 14.69; H104 3.49 6.63 13.74; O105 13.09 5.08 12.34; C106 12.77 6.33 12.49; C107 13.84 7.18 13.14; C108 11.45 6.90 12.41; C109 10.16 6.18 12.41; C110 9.23 6.58 13.53; O111 10.36 4.83 12.27; H112 13.58 8.24 13.15; H113 13.98 6.82 14.16; H114 14.80 7.05 12.62; H115 11.37 7.90 12.82; H116 9.08 7.66 13.53; H117 8.27 6.10 13.44; H118 9.70 6.29 14.48"}, {"state": "Hacac", "formula": "C₅H₈O₂", "bonded_neighbours_Å": {"H1": "O8 1.03"}, "bader_charges_e": {"H1": 0.65, "O8": -1.2}}, {"state": "H₂", "formula": "H₂", "bonded_neighbours_Å": {"H1": "H2 0.74"}, "bader_charges_e": {"H1": 0.0, "H2": 0.0}}, {"state": "the surface without its Rh atom", "formula": "Rh₇₅", "work_function_eV": 5.12, "dipole_e_Å": 0.0}, {"state": "Rh(acac)₃", "formula": "RhC₁₅H₂₁O₆", "bonded_neighbours_Å": {"Rh1": "O16 2.00, O36 2.00, O22 2.00, O2 2.00, O8 2.00, O30 2.00"}, "bader_charges_e": {"Rh1": 1.52, "O2": -1.13, "O8": -1.13, "O16": -1.13, "O22": -1.13, "O30": -1.13, "O36": -1.13}, "homo_lumo_gap_eV": {"r²SCAN+rVV10": 3.24}, "positions_Å": "Rh1 11.07 9.49 10.12; O2 11.72 10.64 8.62; C3 12.84 10.44 8.06; C4 13.16 11.41 6.96; C5 13.76 9.43 8.38; C6 13.64 8.45 9.37; C7 14.75 7.45 9.56; O8 12.66 8.29 10.17; H9 14.10 11.18 6.47; H10 13.21 12.41 7.38; H11 12.35 11.40 6.23; H12 14.67 9.41 7.80; H13 15.09 7.48 10.59; H14 15.59 7.63 8.89; H15 14.35 6.45 9.38; O16 9.48 10.70 10.24; C17 8.43 10.48 9.56; C18 7.34 11.50 9.78; C19 8.21 9.43 8.67; C20 9.10 8.41 8.33; C21 8.67 7.36 7.34; O22 10.27 8.24 8.79; H23 7.70 12.48 9.43; H24 6.43 11.25 9.26; H25 7.14 11.60 10.85; H26 7.24 9.41 8.18; H27 9.39 7.33 6.52; H28 8.70 6.38 7.82; H29 7.68 7.54 6.95; O30 12.00 10.74 11.37; C31 11.93 10.60 12.63; C32 12.70 11.64 13.40; C33 11.23 9.61 13.33; C34 10.46 8.58 12.78; C35 9.78 7.60 13.70; O36 10.27 8.34 11.55; H37 12.67 11.46 14.47; H38 12.28 12.63 13.19; H39 13.73 11.65 13.06; H40 11.28 9.65 14.41; H41 9.95 7.84 14.75; H42 10.14 6.60 13.49; H43 8.71 7.60 13.49"}]}, "notes_on_the_results": {"doubts": ["r²SCAN makes this metal's bare face weakly magnetic, where RPBE doesn't, so its energies can include a change of that magnetism.", "In the surface with 3 acac on its Rh atom the ligands come within 2.4 Å of their periodic images, so its energy is that of a crowded layer.", "The program warned of the electronic state or energy of the surface with 2 acac on its Rh atom (changed order, unconfirmed state).", "The program warned of the electronic state or energy of the surface with 3 acac on its Rh atom (unconfirmed state)."]}, "run_times": ["r²SCAN+rVV10 relaxation in our DFT code, with the learned potential PET-MAD choosing the steps, 9 runs (76 to 118 atoms): 2,919 to 13,880 s each on 32 vCPUs (AMD EPYC, Intel Xeon).", "r²SCAN+rVV10 single point in our DFT code, with a search for lower electronic states, 9 runs (76 to 118 atoms): 2,341 to 7,808 s each on 32 vCPUs (AMD EPYC, Intel Xeon).", "rev-vdW-DF2 single point in our DFT code, with a search for lower electronic states, 3 runs (76 to 118 atoms): 382 to 928 s each on 32 vCPUs (AMD EPYC, Intel Xeon).", "RPBE single point in our DFT code, with a search for lower electronic states, 3 runs (76 to 118 atoms): 619 to 872 s each on 32 vCPUs (AMD EPYC, Intel Xeon).", "search for low forms with the learned potential PET-MAD and D3(BJ), 4 runs (75 to 118 atoms): 1,383 to 6,577 s each on 16 vCPUs (AMD EPYC, Intel Xeon).", "anneals by molecular dynamics, and relaxations with a learned potential, and not DFT, 3 runs (75 to 118 atoms): 72 to 114 s each on one shared H100.", "search for a molecule's low forms with the learned potential OrbMol-v2, 3 runs (2 to 43 atoms): 16 to 1,407 s each on 8 vCPUs (AMD EPYC).", "r²SCAN+rVV10 relaxation of a molecule in our DFT code, with the learned potential OrbMol-v2 choosing the steps, 3 runs (2 to 43 atoms): 10 to 260 s each on 16 vCPUs (AMD EPYC, Intel Xeon).", "r²SCAN+rVV10 single point of a molecule in our DFT code, with a search for lower electronic states, 2 runs (2 to 15 atoms): 37 to 48 s each on 8 vCPUs (AMD EPYC).", "rev-vdW-DF2 single point of a molecule in our DFT code, with a search for lower electronic states, 2 runs (2 to 15 atoms): 16 to 30 s each on 8 vCPUs (AMD EPYC).", "RPBE single point of a molecule in our DFT code, with a search for lower electronic states, 2 runs (2 to 15 atoms): 8 to 18 s each on 8 vCPUs (AMD EPYC).", "r²SCAN+rVV10 relaxation in our DFT code, with the learned potential PET-MAD choosing the steps (75 atoms): 273 s on 16 vCPUs (AMD EPYC).", "r²SCAN+rVV10 single point in our DFT code, with a search for lower electronic states (75 atoms): 2,600 s on 16 vCPUs (AMD EPYC).", "rev-vdW-DF2 single point in our DFT code, with a search for lower electronic states (75 atoms): 638 s on 16 vCPUs (AMD EPYC).", "RPBE single point in our DFT code, with a search for lower electronic states (75 atoms): 964 s on 16 vCPUs (Intel Xeon).", "r²SCAN+rVV10 single point of a molecule in our DFT code, with a search for lower electronic states (43 atoms): 156 s on 16 vCPUs (Intel Xeon).", "rev-vdW-DF2 single point of a molecule in our DFT code, with a search for lower electronic states (43 atoms): 82 s on 16 vCPUs (AMD EPYC).", "RPBE single point of a molecule in our DFT code, with a search for lower electronic states (43 atoms): 41 s on 16 vCPUs (AMD EPYC).", "r²SCAN+rVV10 single point of the bulk crystal in our DFT code, with a search for lower electronic states (1 atoms): 11 s on 16 vCPUs (Intel Xeon).", "rev-vdW-DF2 single point of the bulk crystal in our DFT code, with a search for lower electronic states (1 atoms): 6 s on 16 vCPUs (AMD EPYC).", "RPBE single point of the bulk crystal in our DFT code, with a search for lower electronic states (1 atoms): 6 s on 16 vCPUs (AMD EPYC)."]}